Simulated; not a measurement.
{"formula": "DyNiSb", "space_group": "F-43m", "property": "Seebeck coefficient against doping and temperature", "of": {"carriers": "electrons"}, "method": {"name": "Boltzmann equation at a constant relaxation time, on r²SCAN's bands with spin–orbit coupling", "program": "VASP 6.6.1 and BoltzTraP2 26.3.1", "known_error": "In our tests on 18 doped crystals with gaps under 1 eV in r²SCAN, it missed 76 measured coefficients by 24 μV/K in the median, and nine in ten by under 100."}, "notes": ["The bands are VASP's, with its own PAW files, since our DFT code can't give spin–orbit coupling with the PAW files that we made to hold 4f in the core. So their gap without the coupling can differ from the ground state's.", "BoltzTraP2 interpolated the bands from 197 k-points that symmetry leaves distinct, and misses further points near the edges by about 2 meV.", "In an intermetallic compound of a transition metal, HSE06 can make the gap far too wide.", "The undoped values hang on the gap, and the coefficient above all on the assumption that electrons and holes have the same relaxation time. At 300 K they hold only for a perfect crystal, since a real one's defects can outnumber so few carriers.", "Each mass is that of one parabolic band with as many electrons and the same conductivity or Seebeck coefficient. Those are of the electrons alone, and count the undoped crystal's own among them.", "While one sign of carrier conducts, the coefficient depends on how the relaxation time changes with energy, and not on its length. The second set of values has scattering in proportion to the density of states, which in doped crystals missed measurements by more, nearly always falling short, and sometimes had the wrong sign.", "Doping only moves the Fermi level in the static crystal's bands, which is crude at 10²¹ per cm³. Phonon drag and polarons are left out, and whether the crystal can be so doped or so heated isn't calculated.", "The remaining notes are on the crystal's structure and ground state.", "Dy is calculated as trivalent, with its 4f electrons held in the core, so their moment and levels are left out. Its PAW file is pslibrary's, regenerated with an added f projector that was set by agreement with VASP.", "The ground state's values with spin–orbit coupling are our DFT code's without it, plus the changes that VASP finds in r²SCAN, since our DFT code can't add it with our PAW files that hold 4f electrons in the core."], "caution": "Some of these results are doubtful; see the notes after them.", "values": {"net_doping_per_cm3": [1e+18, 1e+19, 1e+20, 1e+21], "seebeck_coefficient_microvolt_per_K": {"300 K": [-611, -414, -219, -62], "600 K": [-29, -394, -292, -111], "900 K": [15, -74, -302, -148]}, "seebeck_coefficient_with_scattering_by_density_of_states_microvolt_per_K": {"300 K": [-580, -387, -195, -49], "600 K": [240, -203, -264, -92], "900 K": [168, 117, -223, -124]}, "conductivity_over_relaxation_time_1e18_per_ohm_m_s": {"300 K": [0.042, 0.42, 4.2, 44], "600 K": [0.27, 0.5, 4.4, 45], "900 K": [1.8, 1.8, 4.7, 44]}, "undoped_seebeck_coefficient_microvolt_per_K": {"300 K": 143, "600 K": 60, "900 K": 25}, "undoped_seebeck_coefficient_with_scattering_by_density_of_states_microvolt_per_K": {"300 K": 575, "600 K": 280, "900 K": 172}, "undoped_conductivity_over_relaxation_time_1e18_per_ohm_m_s": {"300 K": 0.002, "600 K": 0.28, "900 K": 1.8}, "undoped_carriers_of_each_sign_per_cm3": {"300 K": 1.8e+16, "600 K": 2.6e+18, "900 K": 1.7e+19}, "fermi_level_above_the_conduction_band_bottom_eV": {"300 K": [-0.12, -0.06, 0.0, 0.15], "600 K": [-0.23, -0.17, -0.05, 0.14], "900 K": [-0.25, -0.23, -0.11, 0.12]}, "conductivity_mass_in_electron_masses": {"300 K": [0.67, 0.67, 0.66, 0.63], "600 K": [0.65, 0.65, 0.65, 0.63], "900 K": [0.64, 0.64, 0.64, 0.63]}, "seebeck_mass_in_electron_masses": {"300 K": [2.5, 2.5, 2.4, 2.1], "600 K": [2.3, 2.3, 2.2, 2.1], "900 K": [2.1, 2.1, 2.1, 2.0]}, "highest_power_factor_over_relaxation_time_1e10_W_per_m_K2_s": {"300 K": 23, "600 K": 58, "900 K": 97}, "doping_at_that_power_factor_per_cm3": {"300 K": 3e+20, "600 K": 6e+20, "900 K": 1e+21}, "seebeck_coefficient_at_that_power_factor_microvolt_per_K": {"300 K": -147, "600 K": -147, "900 K": -148}, "gap_of_these_bands_eV": 0.4}, "structure": {"cell": {"a": 6.309}, "sites": [["Dy", "4a", 0, 0, 0], ["Ni", "4c", 0.25, 0.25, 0.25], ["Sb", "4b", 0.5, 0.5, 0.5]], "relaxed_in": "r²SCAN", "starting_structure": "a measured one from the Crystallography Open Database"}, "ground_state": {"method": "r²SCAN", "program": "our DFT code", "energy_above_hull_meV_per_atom": 0, "magnetic_order_without_4f_moments": "none"}, "notes_on_the_results": {"notes": ["The undoped crystal's own electrons and holes change the coefficient by 10 μV/K or more up to 10¹⁹ per cm³ at 600 K and up to 10²⁰ at 900 K, and the second set's often at heavier doping and lower temperature too. Those values, of which some even have their sign reversed, hang on the gap, and on giving electrons and holes the same relaxation time. In our DFT code and without spin–orbit coupling, HSE06 gives these bands a gap of 0.45 eV.", "The bands have a gap of 0.40 eV, against a gap of 0.42 eV without spin–orbit coupling. The 4f electrons of Dy are held in the core. That leaves out their moments, which would scatter the carriers, and their levels, which may lie in the gap and trap them.", "Within 0.3 eV of their bottom, the conduction bands have minima at X (3 valleys). Valleys with a barrier of under 15 meV between them count as one.", "The highest power factor is sought among the dopings of 10¹⁷ to 10²¹ per cm³ that give the coefficient the carriers' own sign, and leave the Fermi level within 0.5 eV of the gap. At 900 K it is still rising at one of those limits.", "The remaining notes are on the crystal's structure and ground state.", "Learned potentials relaxed some other structures of this formula and put them higher, and DFT didn't calculate them, so one may still be lower.", "Without spin–orbit coupling, a narrow gap in r²SCAN of a compound of Sb, Te, Hg or Tl can be too wide as well as too narrow."]}, "run_times": {"this_property": ["VASP, r²SCAN single point, 2 runs (3 atoms): 29 s (4×4×4 k-mesh, light settings) and 47 s (7×7×7 k-mesh) on 4 vCPUs (AMD EPYC).", "VASP, r²SCAN single point with band energies (3 atoms, 7×7×7 k-mesh, bands at 99 k-points): 2.2 min on 4 vCPUs (AMD EPYC).", "VASP, r²SCAN+SOC single point with band energies, 4 runs (3 atoms, 7×7×7 k-mesh): from 9.4 min (bands at 15 k-points) to 20 min (bands at 95 k-points) on 4 vCPUs (AMD EPYC), summing to 61 min.", "BoltzTraP2, band interpolation and Boltzmann transport (3 atoms, 12 bands, 197 irreducible k-points): 23 s on 4 vCPUs (AMD EPYC).", "BoltzTraP2, band interpolation and search for valleys (3 atoms, 12 bands, 197 irreducible k-points): 27 s on 4 vCPUs (AMD EPYC).", "Together these used 4.3 vCPU-hours."]}}